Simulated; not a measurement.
{"material": "amorphous SiO₂/largely crystalline HfO₂ with an oxide layer of 50% Lu and 50% Nd", "family": "dipole layers between amorphous silica and largely crystalline hafnia", "design": {"dopant": "Lu", "codopant": "Nd", "share": 50}, "added_cations_1e14_per_cm2": {"Lu": 3.63, "Nd": 3.63}, "method": "Learned potentials made this structure. NEP89 quenched the two films, and PET-MAD relaxed them, and then, with every mass set to 25 u, melted the middle of the stack at 5000 K, held it at 3200 K for 4.5 ps, cooled it to 1400 K in 9 ps and then to 100 K, and relaxed it. r²SCAN in our DFT code at 500 eV (PAW, Γ point, dipole correction) then relaxed it for up to 12 steps, towards 0.12 eV/Å. Atoms tagged 0 stayed where the potentials put them, and those tagged 2 moved as one body. The undoped stacks' and crystalline oxides' values were calculated beforehand in our DFT code, with the same PAW files. A threshold shift is the vacuum step of a blank, which is the same stack with a layer of HfO₂, less this stack's. The learned potential is poor for open 4f shells, so it melted La in place of Nd, and only the DFT relaxation tells the two apart. There Nd is trivalent, with its 4f electrons held in the core, so their levels are left out of the gap.", "check_against_measurements": "This method missed its check: for six elements, differences between mean shifts were 0.32 V off, where 0.25 was allowed and predicting no change gives 0.44. That supports a large change's direction, and not its size. The other quantities are unchecked. No measured shift was compared for Lu. No measured shift was compared for Nd.", "limits": "There is no silicon channel, gate metal or fixed charge, and the layer was put at the interface by hand. The potentials have no explicit long-range electrostatics. PET-MAD's energies favour large dipoles more than r²SCAN's do, so it probably exaggerates differences between layers. The slab's free faces can set its gap. The melt's height is fixed by an assumed volume for each oxide, which the added thickness mostly repeats.", "note": "This is one small glass. Its step scatters from glass to glass by 0.6 to 1.2 V, depending on the layer, so only the mean of many is a prediction. A state's shares are as our DFT code divides it among the atoms, and another division would give other shares.", "caution": "Some of these results are doubtful; see the notes after them.", "zero_of_the_shifts": "The blank only adds HfO₂ to HfO₂, which should shift nothing, yet its vacuum step lies 0.26 ± 0.05 V from that of the stack with no layer, for an unknown cause. So the zero of these shifts is unsure by about that much, and those from the blank were mostly more negative than the measured ones.", "threshold_shift_of_all_cells_V": {"mean": -0.295, "standard_error": 0.064, "cells": 128, "mean_from_the_stack_with_no_layer": -0.03}, "r2SCAN": {"vacuum_step_hafnia_less_silica_eV": -0.509, "slab_gap_eV": 4.108, "highest_filled_state_shares": {"Si": 0.0, "O": 0.96, "Hf": 0.04, "Lu": 0.0, "Nd": 0.0}, "lowest_empty_state_shares": {"Si": 0.2, "O": 0.57, "Hf": 0.04, "Lu": 0.15, "Nd": 0.05}, "threshold_shift_V": -1.343, "largest_force_left_eV_per_angstrom": 0.104, "dopants": {"Lu": {"effective_coordination_number": 5.66, "oxygen_bond_angstrom": 2.247, "share_of_its_oxygens_on_Si": 0.65, "share_of_its_oxygens_on_Hf": 0.65}, "Nd": {"effective_coordination_number": 5.12, "oxygen_bond_angstrom": 2.392, "share_of_its_oxygens_on_Si": 0.67, "share_of_its_oxygens_on_Hf": 0.44}}, "Si_O_Si_bridges": 38, "oxygens_on_one_Si": 20, "O_O_bonds": 0}, "structure_from_the_learned_potentials": {"cell_angstrom": [10.5, 10.5, 29.0], "elements": "Si Si Si O O O O O Si O O O O O O O O O Si O Si O O O Si O O O O O Si O Si O O Si Si O Si Si Si O O O Si O O O Si O O Si O Si Si O O O O O O O O Si O O O Si Si O Si Si Hf O O Hf Hf O Hf O O O O O O Hf O Hf O Hf Hf O O Hf Hf O O O O Hf O O Hf O O O O Hf Hf Hf O Hf O O O O O Hf O O O O O Hf O Hf Hf O Hf O O O Hf O Hf O O O O O Hf O O O O O Lu O Nd O Lu O Lu O O Nd O O Nd O O Nd Lu O", "tags": "10100011001001011011010010101011010110001111011001101101000110010101100012212221222112122222121212221112112111221111212111212122111122222121112111111111111111111111", "positions_angstrom": [[5.648, 9.354, 11.006], [5.356, 6.507, 6.014], [5.574, 1.485, 9.288], [4.18, 5.397, 5.852], [1.628, 4.806, 5.781], [1.114, 8.47, 7.948], [4.788, 2.391, 10.335], [9.81, 9.274, 13.222], [8.049, 5.33, 6.225], [6.78, 2.412, 8.678], [3.754, 6.467, 14.882], [6.089, 2.103, 6.161], [2.906, 4.525, 8.077], [1.972, 8.426, 15.048], [0.042, 10.028, 6.149], [0.081, 0.84, 10.872], [10.312, 6.368, 11.98], [6.75, 5.894, 5.42], [3.118, 5.558, 9.282], [6.909, 9.153, 12.046], [1.043, 8.726, 6.355], [5.446, 8.132, 9.948], [2.514, 9.02, 5.796], [9.442, 9.755, 8.482], [0.264, 1.926, 9.707], [4.476, 9.098, 7.7], [4.392, 9.612, 12.007], [7.927, 3.803, 6.734], [2.416, 1.886, 12.766], [8.487, 1.21, 6.93], [8.428, 3.786, 10.722], [1.619, 2.76, 10.307], [0.017, 8.71, 9.105], [8.876, 3.401, 12.224], [3.513, 2.834, 6.14], [2.39, 6.921, 15.625], [7.613, 1.282, 14.802], [0.571, 7.324, 5.695], [4.574, 1.642, 6.513], [4.758, 7.742, 8.534], [5.065, 3.913, 10.777], [3.855, 3.849, 11.924], [6.093, 0.164, 10.064], [1.663, 2.632, 15.114], [0.358, 5.767, 6.134], [9.285, 2.718, 9.771], [0.831, 8.96, 10.446], [5.62, 6.753, 7.596], [9.351, 6.058, 8.66], [1.914, 5.511, 10.343], [8.72, 5.135, 9.876], [4.083, 9.208, 6.119], [4.607, 5.141, 9.866], [1.324, 5.908, 11.844], [9.804, 0.37, 7.353], [9.588, 7.429, 9.419], [4.896, 7.964, 5.394], [0.142, 5.61, 7.755], [4.504, 1.344, 8.118], [9.154, 1.549, 14.344], [2.72, 7.483, 17.158], [0.369, 1.413, 8.057], [4.37, 0.25, 5.695], [5.301, 6.195, 14.492], [9.456, 5.36, 5.399], [2.307, 6.968, 12.502], [3.315, 7.041, 8.7], [2.324, 3.163, 11.75], [2.916, 1.884, 14.369], [8.207, 6.273, 7.546], [3.06, 4.377, 6.453], [7.349, 2.369, 7.142], [6.781, 8.429, 16.491], [9.907, 5.305, 23.549], [6.41, 8.112, 23.605], [8.006, 0.091, 19.34], [1.16, 9.263, 23.174], [9.909, 0.055, 23.55], [8.157, 4.012, 23.178], [6.422, 6.621, 19.973], [1.159, 7.793, 21.783], [1.157, 5.268, 21.591], [2.907, 5.305, 23.545], [9.143, 5.371, 14.305], [5.72, 5.588, 13.036], [2.909, 1.429, 22.075], [6.64, 1.304, 13.447], [8.161, 9.262, 23.178], [6.405, 2.862, 23.606], [6.408, 1.426, 22.08], [1.158, 4.013, 23.173], [8.156, 2.541, 21.792], [8.16, 9.172, 17.824], [2.909, 6.679, 22.075], [4.835, 7.759, 19.23], [4.667, 0.018, 21.593], [5.627, 7.255, 17.519], [2.909, 8.115, 23.6], [4.664, 5.269, 21.593], [4.659, 4.012, 23.176], [0.101, 7.594, 17.088], [1.112, 2.552, 18.409], [1.167, 0.485, 19.235], [8.159, 7.792, 21.789], [9.93, 3.829, 16.265], [7.075, 2.591, 15.629], [8.158, 5.266, 21.595], [4.733, 0.546, 19.314], [5.127, 3.27, 16.777], [3.082, 9.564, 16.541], [4.661, 7.793, 21.787], [9.906, 1.426, 22.078], [0.63, 9.094, 19.235], [1.306, 5.687, 15.575], [8.992, 3.82, 19.317], [8.484, 1.259, 17.722], [8.158, 0.016, 21.596], [8.117, 5.674, 19.448], [6.408, 5.303, 23.552], [9.859, 1.05, 19.961], [1.017, 5.219, 18.266], [6.102, 7.642, 14.552], [1.157, 0.018, 21.591], [8.339, 3.196, 17.493], [9.912, 8.114, 23.601], [1.554, 3.788, 16.906], [4.662, 9.263, 23.176], [1.156, 2.542, 21.784], [1.199, 7.27, 18.823], [2.913, 1.223, 19.98], [8.315, 5.627, 17.481], [6.536, 1.352, 19.914], [6.41, 6.676, 22.079], [4.659, 2.543, 21.786], [9.908, 6.678, 22.077], [6.409, 0.053, 23.554], [2.91, 0.055, 23.544], [4.322, 2.688, 14.652], [2.906, 2.865, 23.599], [5.045, 9.488, 16.015], [9.686, 6.065, 16.142], [3.662, 9.454, 18.536], [9.909, 2.864, 23.603], [9.899, 6.487, 19.912], [3.2, 0.307, 14.677], [8.548, 7.693, 15.491], [10.182, 3.565, 13.991], [6.529, 3.77, 18.055], [8.758, 0.39, 12.054], [1.458, 0.088, 17.17], [0.504, 3.973, 19.869], [5.791, 4.9, 15.402], [5.439, 9.859, 13.927], [7.435, 10.236, 15.261], [4.685, 1.48, 17.563], [9.914, 9.611, 16.176], [6.063, 9.418, 19.398], [1.352, 4.29, 12.5], [8.471, 7.22, 13.023], [3.447, 4.131, 17.155], [2.979, 6.992, 19.867], [1.707, 9.142, 12.463], [6.039, 3.583, 13.681], [6.697, 3.864, 11.108]]}, "structure_after_r2SCAN": {"cell_angstrom": [10.5, 10.5, 29.0], "elements": "Si Si Si O O O O O Si O O O O O O O O O Si O Si O O O Si O O O O O Si O Si O O Si Si O Si Si Si O O O Si O O O Si O O Si O Si Si O O O O O O O O Si O O O Si Si O Si Si Hf O O Hf Hf O Hf O O O O O O Hf O Hf O Hf Hf O O Hf Hf O O O O Hf O O Hf O O O O Hf Hf Hf O Hf O O O O O Hf O O O O O Hf O Hf Hf O Hf O O O Hf O Hf O O O O O Hf O O O O O Lu O Nd O Lu O Lu O O Nd O O Nd O O Nd Lu O", "tags": "10100011001001011011010010101011010110001111011001101101000110010101100012212221222112122222121212221112112111221111212111212122111122222121112111111111111111111111", "positions_angstrom": [[5.817, 9.308, 10.914], [5.356, 6.507, 6.014], [5.581, 1.472, 9.283], [4.18, 5.397, 5.852], [1.628, 4.806, 5.781], [1.114, 8.47, 7.948], [4.813, 2.363, 10.361], [10.15, 9.195, 13.279], [8.049, 5.33, 6.225], [6.78, 2.412, 8.678], [4.046, 6.457, 14.522], [6.089, 2.103, 6.161], [2.906, 4.525, 8.077], [2.307, 8.456, 14.72], [0.042, 10.028, 6.149], [0.258, 0.99, 10.91], [10.298, 6.251, 11.833], [6.75, 5.894, 5.42], [3.174, 5.55, 9.256], [7.145, 9.104, 11.852], [1.043, 8.726, 6.355], [5.523, 8.076, 9.906], [2.514, 9.02, 5.796], [9.442, 9.755, 8.482], [0.347, 1.985, 9.668], [4.476, 9.098, 7.7], [4.577, 9.548, 11.937], [7.927, 3.803, 6.734], [2.687, 1.884, 12.509], [8.487, 1.21, 6.93], [8.438, 3.777, 10.661], [1.73, 2.826, 10.13], [0.017, 8.71, 9.105], [8.783, 3.468, 12.217], [3.513, 2.834, 6.14], [2.693, 6.932, 15.279], [7.957, 1.259, 14.573], [0.571, 7.324, 5.695], [4.574, 1.642, 6.513], [4.758, 7.742, 8.534], [5.104, 3.925, 10.696], [3.867, 4.025, 11.77], [6.135, 0.126, 9.963], [2.067, 2.66, 14.85], [0.358, 5.767, 6.134], [9.353, 2.742, 9.757], [0.714, 9.035, 10.49], [5.62, 6.753, 7.596], [9.351, 6.058, 8.66], [1.944, 5.509, 10.27], [8.706, 5.125, 9.83], [4.083, 9.208, 6.119], [4.704, 5.124, 9.719], [1.326, 5.884, 11.748], [9.804, 0.37, 7.353], [9.583, 7.434, 9.398], [4.896, 7.964, 5.394], [0.142, 5.61, 7.755], [4.504, 1.344, 8.118], [9.513, 1.438, 14.114], [3.029, 7.491, 16.815], [0.369, 1.413, 8.057], [4.37, 0.25, 5.695], [5.62, 6.242, 14.24], [9.456, 5.36, 5.399], [2.29, 6.968, 12.39], [3.315, 7.041, 8.7], [2.437, 3.197, 11.578], [3.305, 1.928, 14.07], [8.207, 6.273, 7.546], [3.06, 4.377, 6.453], [7.349, 2.369, 7.142], [7.058, 8.459, 16.321], [10.208, 5.335, 23.178], [6.711, 8.142, 23.233], [8.35, 0.115, 18.976], [1.461, 9.293, 22.802], [10.21, 0.085, 23.179], [8.458, 4.043, 22.807], [6.719, 6.68, 19.617], [1.46, 7.823, 21.412], [1.458, 5.299, 21.22], [3.208, 5.336, 23.173], [9.228, 5.281, 14.154], [6.189, 5.712, 12.79], [3.21, 1.46, 21.703], [7.025, 1.256, 13.203], [8.461, 9.292, 22.806], [6.706, 2.893, 23.234], [6.708, 1.456, 21.709], [1.459, 4.043, 22.802], [8.457, 2.572, 21.42], [8.551, 9.15, 17.55], [3.21, 6.71, 21.704], [5.09, 7.75, 18.858], [4.968, 0.049, 21.221], [5.89, 7.174, 17.185], [3.21, 8.146, 23.229], [4.965, 5.3, 21.222], [4.96, 4.043, 22.804], [0.428, 7.629, 16.731], [1.478, 2.591, 18.082], [1.48, 0.502, 18.872], [8.46, 7.822, 21.418], [10.271, 3.806, 15.994], [7.487, 2.635, 15.322], [8.458, 5.296, 21.223], [5.024, 0.579, 18.922], [5.415, 3.328, 16.418], [3.33, 9.586, 16.256], [4.962, 7.824, 21.415], [10.207, 1.457, 21.706], [0.887, 9.125, 18.899], [1.596, 5.71, 15.224], [9.286, 3.832, 19.017], [8.793, 1.265, 17.362], [8.458, 0.047, 21.224], [8.403, 5.695, 19.129], [6.709, 5.333, 23.181], [10.176, 1.098, 19.592], [1.241, 5.268, 17.885], [6.365, 7.715, 14.344], [1.458, 0.049, 21.22], [8.638, 3.216, 17.205], [10.212, 8.145, 23.23], [1.902, 3.821, 16.582], [4.963, 9.293, 22.804], [1.457, 2.572, 21.412], [1.466, 7.316, 18.486], [3.222, 1.258, 19.618], [8.612, 5.578, 17.181], [6.833, 1.335, 19.546], [6.711, 6.707, 21.707], [4.96, 2.574, 21.414], [10.208, 6.708, 21.705], [6.71, 0.083, 23.182], [3.211, 0.086, 23.172], [4.744, 2.688, 14.296], [3.207, 2.896, 23.228], [5.316, 9.515, 15.836], [9.998, 6.056, 15.893], [3.856, 9.481, 18.247], [10.21, 2.895, 23.231], [10.179, 6.535, 19.551], [3.545, 0.336, 14.388], [8.779, 7.653, 15.277], [10.365, 3.51, 13.816], [6.809, 3.745, 17.733], [9.062, 0.137, 11.996], [1.675, 0.096, 16.806], [0.802, 3.996, 19.511], [6.118, 4.946, 15.124], [5.681, 9.946, 13.794], [7.727, 10.243, 15.084], [4.932, 1.523, 17.183], [10.171, 9.593, 15.814], [6.331, 9.429, 18.83], [1.407, 4.25, 12.364], [8.56, 7.165, 12.973], [3.779, 4.234, 16.841], [3.252, 6.994, 19.512], [1.98, 9.151, 12.372], [6.703, 3.685, 13.403], [6.732, 3.83, 10.983]]}, "notes_on_the_results": {"known_limit": "Where our DFT code holds a lanthanide's 4f shell in the core, it uses pslibrary's PAW files with an added f projector. That projector was set by agreement with VASP, so a repeat in VASP isn't wholly independent. "}, "run_times": ["melt and quench of 2 cells with the learned potential PET-MAD, 64 runs (164 atoms): 2,451 to 6,297 s each on 4 vCPUs (AMD EPYC, Intel Xeon).", "r²SCAN relaxation in our DFT code, 128 runs (164 atoms): 128 to 1,250 s each on 16 vCPUs (AMD EPYC, Intel Xeon).", "HSE06 single point in our DFT code, 4 runs (164 atoms): 422 to 1,020 s each on 16 vCPUs (AMD EPYC, Intel Xeon)."]}